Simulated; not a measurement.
{"material": "Na2Tl", "space_group": "C222_1 (20)", "method": "Plane-wave PAW DFT in our DFT code, on a perfect, fully ordered crystal, which may really be disordered, or stable only at another pressure or temperature. The main method, r²SCAN, relaxed it at 0 K within its space group, and searched its primitive cell for a lower electronic or magnetic state. Its Fermi surface is in r²SCAN, PBEsol, LAK (the meta-GGA of Lebeda, Aschebrock and Kümmel), HSE06 and r²SCAN with spin–orbit coupling, all from that structure and any moments, with no further search. Spin–orbit coupling is left out unless it's named. The interpolated bands were cut into sheets at a row of energies, for a thermal mean at 295 K, and Chambers's formula was summed over the electrons' semiclassical orbits on them, without magnetic breakdown. Except in any section on phonons, the scattering isn't calculated. Every state is assumed to have either the same mean free path λ or the same relaxation time, whose size then cancels from the weak-field Hall coefficient. In r²SCAN with spin–orbit coupling the sheets are the program's coarser ones, since the run with the usual ones failed. The Hall tensors for assumed scattering in r²SCAN with spin–orbit coupling, at 295 K, and any bands' parts of them, come instead from further runs, in which our own code summed the weak-field limit of Chambers's formula over the sheets' triangles, with no orbits. Those sheets were cut at the usual accuracy, though in r²SCAN with spin–orbit coupling without the program's optional refinement.", "definitions": "The Hall tensor R is that of E = (R B) × J, and is negative for electrons. Its mean is a third of its trace. The Hall density is 1/|eR|, from that mean, and counts the carriers only for a single round pocket. ρλ is the resistivity times an equal path, and its mean is that of the mean conductivity. The Hall mobility is the size of the mean R over the mean resistivity, so in an anisotropic metal it mixes directions. It's left out where the anisotropy is extreme, or puts it above the mobility for every choice of axes. The ballistic conductance is per area of the named plane. x lies along a, y in the plane of a and b, and z at right angles to both.", "tests": "Our tests, as shares of a Hall tensor's largest component (or of 0.5e-10 m³/C, if that is more), for assumed scattering: in the main method, finer meshes and sheets moved about 4,000 metals' tensors at 0 K by a median 0.3%, about one in 100 by over 10%, and the worst by 56%. Our own sum over the triangles stands in for the orbits where the usual sheets failed, where ρλ differs over tenfold between directions, or where the tensors at 0 and 295 K lie very far apart. In PBEsol, VASP with BoltzTraP2 repeated 131 cells of up to 8 atoms within a median 2.5% for equal paths and 5% for equal times, though a tenth were over about 20% off, and the worst 73%. The finer settings moved the mean transverse magnetoresistance at 100 T nm by a median 0.3% of itself and up to 20%, where it's over 0.001%. HSE06's k-mesh is twice as coarse as the others', and neither it nor the phonons' meshes were tested.", "lab_check": "Our Hall coefficients missed their lab check, which was fixed beforehand for equal paths. In 15 nonmagnetic compounds at room temperature, two of them silicides and none an aluminide, the main method's differed from the measured ones by a median 59%, with one sign wrong, and 5 of 14 elements' signs were wrong too. For equal times the compounds' differed by 57%, with no sign wrong. With the phonons' own scattering they differed by 39%, with no sign wrong, in the 14 that gave a value. Most of the measurements are of films or were read off figures, and three doubtful ones were left out. Other studies of three of our worst misses, which we looked for only afterwards, differ from those used by up to tenfold and lie nearer to ours, so these figures may overstate our errors up to twofold.", "series": ["The Na–Tl system: Hall coefficients"], "doubts": ["Some of these results are doubtful; see the notes after them."], "with_the_phonons'_scattering": "Its phonons weren't calculated, so its stability is unchecked too.", "Hall_coefficient_at_295_K_for_assumed_scattering_1e-10_m3_C": {"r²SCAN": {"equal_mean_free_paths": {"field along a": -8.22, "field along b": -102.0, "field along c": -126.0, "mean": -78.9}, "equal_relaxation_times": {"field along a": -59.6, "field along b": -148.0, "field along c": -200.0, "mean": -136.0}}, "PBEsol": {"equal_mean_free_paths": {"field along a": 34.1, "field along b": -70.1, "field along c": -70.2, "mean": -35.4}, "equal_relaxation_times": {"field along a": -3.72, "field along b": -93.5, "field along c": -116.0, "mean": -70.9}}, "LAK": {"equal_mean_free_paths": {"field along a": 18.1, "field along b": -57.6, "field along c": -75.3, "mean": -38.2}, "equal_relaxation_times": {"field along a": -21.1, "field along b": -86.0, "field along c": -139.0, "mean": -82.2}}, "HSE06": {"equal_mean_free_paths": {"field along a": 1.95, "field along b": -115.0, "field along c": -137.0, "mean": -83.4}, "equal_relaxation_times": {"field along a": -56.2, "field along b": -163.0, "field along c": -208.0, "mean": -142.0}}, "r²SCAN with spin–orbit coupling": {"equal_mean_free_paths": {"field along a": 3.4, "field along b": -89.9, "field along c": -99.5, "mean": -62.0}, "equal_relaxation_times": {"field along a": -43.7, "field along b": -126.0, "field along c": -143.0, "mean": -104.0}}}, "its_mean_for_equal_paths": {"sign": "All 5 methods with a value have it negative, though they share that assumption.", "range_across_methods_1e-10_m3_C": 48.0, "as_percent_of_their_mean_size": 81.0}, "from_that_mean": {"r²SCAN": {"sign": "as of electrons", "Hall_density_1e22_per_cm3": 0.0791, "Hall_density_per_atom": 0.0235, "Hall_mobility_for_each_nm_of_path_cm2_V_s": 4.88}, "PBEsol": {"sign": "as of electrons", "Hall_density_1e22_per_cm3": 0.176, "Hall_density_per_atom": 0.0523, "Hall_mobility_for_each_nm_of_path_cm2_V_s": 3.12}, "LAK": {"sign": "as of electrons", "Hall_density_1e22_per_cm3": 0.163, "Hall_density_per_atom": 0.0484, "Hall_mobility_for_each_nm_of_path_cm2_V_s": 3.11}, "HSE06": {"sign": "as of electrons", "Hall_density_1e22_per_cm3": 0.0748, "Hall_density_per_atom": 0.0222, "Hall_mobility_for_each_nm_of_path_cm2_V_s": 4.83}, "r²SCAN with spin–orbit coupling": {"sign": "as of electrons", "Hall_density_1e22_per_cm3": 0.101, "Hall_density_per_atom": 0.0299, "Hall_mobility_for_each_nm_of_path_cm2_V_s": 4.1}}, "by_band_in_r²SCAN_for_equal_paths": {"about": "The bands near the Fermi level, upwards in energy, but for those with next to no part. Two that a screw axis sticks together on a face of the zone count as one.", "bands": [{"percent_of_the_conductivity": 41.6, "part_of_the_mean_Hall_coefficient_1e-10_m3_C": 74.4}, {"percent_of_the_conductivity": 58.4, "part_of_the_mean_Hall_coefficient_1e-10_m3_C": -153.0}]}, "magnetoresistance": {"about": "The rise of the resistivity in a field, in % and to no finer than 0.001, for equal paths. It depends only on the field times the path. A mean is over fields and currents along x, y and z. These values have no lab check.", "transverse_mean": {"r²SCAN": {"100 T nm": 4.9, "1000 T nm": 170.0}, "PBEsol": {"100 T nm": 6.2, "1000 T nm": 160.0}, "LAK": {"100 T nm": 5.7, "1000 T nm": 160.0}, "HSE06": {"100 T nm": 5.3, "1000 T nm": 180.0}, "r²SCAN with spin–orbit coupling": {"100 T nm": 4.7, "1000 T nm": 140.0}}, "longitudinal_mean": {"r²SCAN": {"100 T nm": 1.7, "1000 T nm": 18.0}, "PBEsol": {"100 T nm": 2.5, "1000 T nm": 28.0}, "LAK": {"100 T nm": 2.0, "1000 T nm": 22.0}, "HSE06": {"100 T nm": 1.8, "1000 T nm": 19.0}, "r²SCAN with spin–orbit coupling": {"100 T nm": 1.5, "1000 T nm": 18.0}}, "in_r²SCAN_at_100_T_nm": {"field along x": {"current along x": 1.1, "current along y": 6.3, "current along z": 4.5}, "field along y": {"current along x": 4.7, "current along y": 2.5, "current along z": 5.3}, "field along z": {"current along x": 3.4, "current along y": 5.6, "current along z": 1.4}}}, "Fermi_surface": {"r²SCAN": {"rho_lambda_1e-16_ohm_m2": {"along a": 146.0, "along b": 192.0, "along c": 153.0, "mean": 162.0}, "mean_speed_1e5_m_s": 3.51, "ballistic_conductance_1e15_S_m2": {"(001)": 0.0472, "(100)": 0.0496, "(010)": 0.0413, "(110)": 0.0474, "(101)": 0.0488, "(011)": 0.0467, "(111)": 0.0472}}, "PBEsol": {"rho_lambda_1e-16_ohm_m2": {"along a": 106.0, "along b": 120.0, "along c": 115.0, "mean": 113.0}, "mean_speed_1e5_m_s": 3.22, "ballistic_conductance_1e15_S_m2": {"(001)": 0.065, "(100)": 0.069, "(010)": 0.0637, "(110)": 0.068, "(101)": 0.0676, "(011)": 0.0658, "(111)": 0.0663}}, "LAK": {"rho_lambda_1e-16_ohm_m2": {"along a": 122.0, "along b": 133.0, "along c": 116.0, "mean": 123.0}, "mean_speed_1e5_m_s": 3.39, "ballistic_conductance_1e15_S_m2": {"(001)": 0.0617, "(100)": 0.0608, "(010)": 0.0578, "(110)": 0.0605, "(101)": 0.0625, "(011)": 0.0626, "(111)": 0.061}}, "HSE06": {"rho_lambda_1e-16_ohm_m2": {"along a": 154.0, "along b": 207.0, "along c": 167.0, "mean": 173.0}, "mean_speed_1e5_m_s": 3.81, "ballistic_conductance_1e15_S_m2": {"(001)": 0.0441, "(100)": 0.0471, "(010)": 0.0386, "(110)": 0.0448, "(101)": 0.0458, "(011)": 0.0432, "(111)": 0.0441}}, "r²SCAN with spin–orbit coupling": {"rho_lambda_1e-16_ohm_m2": {"along a": 119.0, "along b": 178.0, "along c": 170.0, "mean": 151.0}, "mean_speed_1e5_m_s": 3.29, "ballistic_conductance_1e15_S_m2": {"(001)": 0.0448, "(100)": 0.0573, "(010)": 0.0442, "(110)": 0.0539, "(101)": 0.0541, "(011)": 0.0468, "(111)": 0.0519}}}, "at_0_K": {"Hall_coefficient_1e-10_m3_C": {"r²SCAN": {"equal_mean_free_paths": {"field along a": -66.8, "field along b": -159.0, "field along c": -192.0, "mean": -139.0}, "equal_relaxation_times": {"field along a": -93.6, "field along b": -179.0, "field along c": -262.0, "mean": -178.0}}, "PBEsol": {"equal_mean_free_paths": {"field along a": 22.2, "field along b": -109.0, "field along c": -105.0, "mean": -63.8}, "equal_relaxation_times": {"field along a": -14.5, "field along b": -121.0, "field along c": -166.0, "mean": -100.0}}, "LAK": {"equal_mean_free_paths": {"field along a": 11.7, "field along b": -77.0, "field along c": -97.4, "mean": -54.3}, "equal_relaxation_times": {"field along a": -9.99, "field along b": -96.4, "field along c": -186.0, "mean": -97.5}}, "HSE06": {"equal_mean_free_paths": {"field along a": -60.5, "field along b": -169.0, "field along c": -179.0, "mean": -136.0}, "equal_relaxation_times": {"field along a": -106.0, "field along b": -190.0, "field along c": -267.0, "mean": -188.0}}, "r²SCAN with spin–orbit coupling": {"equal_mean_free_paths": {"field along a": -20.8, "field along b": -124.0, "field along c": -143.0, "mean": -95.9}, "equal_relaxation_times": {"field along a": -58.6, "field along b": -172.0, "field along c": -174.0, "mean": -135.0}}}, "largest_change_of_a_component_with_finer_meshes_and_sheets_in_r²SCAN": {"equal_mean_free_paths": {"1e-10_m3_C": 0.98, "percent_of_the_largest_component": 0.5}, "equal_relaxation_times": {"1e-10_m3_C": 0.64, "percent_of_the_largest_component": 0.2}}}, "copper_calculated_likewise": {"Hall_coefficient_at_295_K_1e-10_m3_C": {"with_the_phonons'_scattering": {"r²SCAN": -0.399, "PBEsol": -0.389, "RPBE": -0.477}, "equal_mean_free_paths": {"r²SCAN": -0.357, "PBEsol": -0.358, "LAK": -0.35, "HSE06": -0.375}, "equal_relaxation_times": {"r²SCAN": -0.452, "PBEsol": -0.453, "LAK": -0.444, "HSE06": -0.472}}, "transverse_magnetoresistance_at_100_T_nm_percent": {"r²SCAN": 0.027, "PBEsol": 0.027, "LAK": 0.027, "HSE06": 0.028}}, "structure_in_r²SCAN": {"conventional_cell": {"lengths_A": [8.8423, 13.8863, 11.6035], "angles_deg": [90.0, 90.0, 90.0]}, "primitive_vectors_A": [[4.4211, -6.9431, 0.0], [4.4211, 6.9431, 0.0], [0.0, 0.0, 11.6035]], "fractional_sites": [["Na", 0.0936, 0.0936, 0.0], ["Na", 0.9064, 0.9064, 0.5], ["Na", 0.4312, 0.5688, 0.25], ["Na", 0.5688, 0.4312, 0.75], ["Na", 0.7219, 0.4529, 0.4176], ["Na", 0.2781, 0.5471, 0.9176], ["Na", 0.5471, 0.2781, 0.0824], ["Na", 0.4529, 0.7219, 0.5824], ["Na", 0.9956, 0.4032, 0.1707], ["Na", 0.0044, 0.5968, 0.6707], ["Na", 0.5968, 0.0044, 0.3293], ["Na", 0.4032, 0.9956, 0.8293], ["Na", 0.0971, 0.342, 0.4585], ["Na", 0.9029, 0.658, 0.9585], ["Na", 0.658, 0.9029, 0.0415], ["Na", 0.342, 0.0971, 0.5415], ["Tl", 0.8332, 0.2654, 0.8833], ["Tl", 0.1668, 0.7346, 0.3833], ["Tl", 0.7346, 0.1668, 0.6167], ["Tl", 0.2654, 0.8332, 0.1167], ["Tl", 0.1305, 0.227, 0.7235], ["Tl", 0.8695, 0.773, 0.2235], ["Tl", 0.773, 0.8695, 0.7765], ["Tl", 0.227, 0.1305, 0.2765]]}, "notes_on_the_results": {"doubts": ["In r²SCAN, HSE06 and r²SCAN with spin–orbit coupling its Fermi surface is small, so a slight shift of its bands or slight doping could change these values greatly."]}, "run_times": ["r²SCAN relaxation of the crystal, with a search for lower electronic states, in our DFT code (24 atoms): 1,248 s on 32 vCPUs (Intel Xeon).", "r²SCAN Fermi sheets at 295 K, with their orbits in a magnetic field, in our DFT code (24 atoms): 145 s on 16 vCPUs (Intel Xeon).", "r²SCAN Fermi sheets at 0 K, with their orbits in a magnetic field, in our DFT code, 2 runs (24 atoms): 101 to 220 s each on 16 vCPUs (Intel Xeon).", "PBEsol Fermi sheets at 295 K, with their orbits in a magnetic field, in our DFT code (24 atoms): 83 s on 16 vCPUs (AMD EPYC).", "PBEsol Fermi sheets at 0 K, with their orbits in a magnetic field, in our DFT code (24 atoms): 198 s on 16 vCPUs (Intel Xeon).", "LAK Fermi sheets at 295 K, with their orbits in a magnetic field, in our DFT code (24 atoms): 311 s on 16 vCPUs (Intel Xeon).", "LAK Fermi sheets at 0 K, with their orbits in a magnetic field, in our DFT code (24 atoms): 236 s on 16 vCPUs (Intel Xeon).", "HSE06 Fermi sheets at 295 K, with their orbits in a magnetic field, in our DFT code (24 atoms): 499 s on 16 vCPUs (Intel Xeon).", "HSE06 Fermi sheets at 0 K, with their orbits in a magnetic field, in our DFT code (24 atoms): 697 s on 16 vCPUs (Intel Xeon).", "r²SCAN with spin–orbit coupling Fermi sheets at 295 K, with their orbits in a magnetic field, in our DFT code, in which at least one calculation stopped for want of memory: 952 s on 16 vCPUs (Intel Xeon).", "r²SCAN with spin–orbit coupling Fermi sheets at 295 K, with their orbits in a magnetic field, in our DFT code (24 atoms): 225 s on 16 vCPUs (AMD EPYC).", "r²SCAN with spin–orbit coupling Fermi sheets at 0 K, with their orbits in a magnetic field, in our DFT code (24 atoms): 411 s on 16 vCPUs (Intel Xeon).", "r²SCAN with spin–orbit coupling Fermi sheets at 295 K, for the sum over their triangles, in our DFT code (24 atoms): 249 s on 16 vCPUs (AMD EPYC)."]}